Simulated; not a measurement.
{"material": "Pd(001) on BN(0001) (layered boron nitride structure)", "family": "metal films on covalent crystals", "design": {"metal": "Pd(001)", "substrate": "hBN(0001)"}, "interface": "Pd(001) on BN(0001) (layered boron nitride structure)", "metal_structure": "fcc", "model": "A clean film on a clean face, at 0 K. It is strained to a common cell with at least six of its atoms to a layer, and never to a smaller one or a multiple of that, even where the two lattices match, so it usually meets the face at many different sites. The work of adhesion is the work to part them, or twice the metal's surface energy if that is less. The contact angle follows from it by the Young–Dupré equation.", "method": "r²SCAN+rVV10 with PAW at 450 eV, in the DFT code. The learned potential PET-MAD searched for the face's reconstruction and the film's placing, and DFT relaxed the lowest that it found, with the ceramic's lower half held and the film's outer layers rigid. There is no dipole correction. Each material's crystal and surface energy, and an insulator's band edges, were calculated once beforehand, and aren't among this design's timed runs.", "check_against_measurements": {"summary": "This method failed its check. The work of adhesion was compared with published wetting, mostly read at second hand. Nearly all is of liquid drops, whose works were divided by 0.78, the median ratio of the liquids' measured tensions to the calculated surface energies. On 27 pairs, changes were 0.65 J/m² off, where 0.45 was allowed and predicting none gives 0.61, and the values were 0.7 J/m² too high on average, perhaps because the measured faces were oxidised. Changes of metal on one crystal were 0.44 off, against 0.70, and changes of crystal 0.92, against 0.36. The angle was not scored, and the height and the barrier are unchecked. Only six of the listed crystals were compared, and no film of Sb, Bi or a compound.", "properties": {}}, "caution": "Some of these results are doubtful; see the notes after them.", "work_of_adhesion_J_per_m2": 0.66, "work_to_part_J_per_m2": 0.66, "work_to_part_before_sides_relax_J_per_m2": 0.68, "work_to_part_by_PET_MAD_J_per_m2": 0.27, "given_back_as_sides_relax_J_per_m2": {"film": 0.0, "ceramic": 0.02}, "contact_angle_degrees": 133, "metal_surface_energy_J_per_m2": 2.1, "ceramic_surface_energy_mean_of_both_faces_J_per_m2": 0.2, "first_layer_above_highest_ceramic_atom_angstrom": 2.73, "first_layer_to_nearest_ceramic_atom": {"Pd–B": {"least_angstrom": 2.8, "mean_angstrom": 2.94, "film_atoms": 10, "film_atoms_near_the_least": 10, "near_means_within_angstrom": 0.35}, "Pd–N": {"least_angstrom": 2.7, "mean_angstrom": 2.96, "film_atoms": 10, "film_atoms_near_the_least": 5, "near_means_within_angstrom": 0.35}}, "in_the_top_angstrom_of_a_cell_of_the_bare_face": "1 N and 1 B", "area_angstrom2": 81.2, "film_principal_strains": [0.0558, 0.0159], "angle_as_laid_between_film_shortest_in_plane_bond_and_face_shortest_repeat_degrees": 4.3, "k_mesh": [3, 3, 1], "electron_barrier_with_HSE06_edges_eV": 3.24, "ceramic_HSE06_gap_on_its_mesh_eV": 5.73, "barrier_range_over_the_middle_atoms_eV": 0.12, "barrier_definition": "The bulk's HSE06 conduction edge, lined up on the electrostatic potential at the slab's middle atoms, less the slab's r²SCAN+rVV10 Fermi level. The range is the span of those atoms' line-ups. That span is between single sites of a thin, relaxed slab, and isn't the mean's error. In 173 test designs the innermost atoms alone moved the mean by at most about 0.25 eV.", "bulk_HSE06_and_r2SCAN_edges_seconds_on_16_CPUs": 17, "structure_relaxed_by_PET_MAD": {"cell_angstrom": [[-8.752, -2.166, 0.0], [2.501, -8.662, 0.0], [0.0, 0.0, 29.928]], "elements": ["B", "B", "B", "B", "B", "B", "B", "B", "B", "B", "B", "B", "B", "B", "B", "N", "N", "N", "N", "N", "N", "N", "N", "N", "N", "N", "N", "N", "N", "N", "B", "B", "B", "B", "B", "B", "B", "B", "B", "B", "B", "B", "B", "B", "B", "N", "N", "N", "N", "N", "N", "N", "N", "N", "N", "N", "N", "N", "N", "N", "B", "B", "B", "B", "B", "B", "B", "B", "B", "B", "B", "B", "B", "B", "B", "N", "N", "N", "N", "N", "N", "N", "N", "N", "N", "N", "N", "N", "N", "N", "B", "B", "B", "B", "B", "B", "B", "B", "B", "B", "B", "B", "B", "B", "B", "N", "N", "N", "N", "N", "N", "N", "N", "N", "N", "N", "N", "N", "N", "N", "Pd", "Pd", "Pd", "Pd", "Pd", "Pd", "Pd", "Pd", "Pd", "Pd", "Pd", "Pd", "Pd", "Pd", "Pd", "Pd", "Pd", "Pd", "Pd", "Pd", "Pd", "Pd", "Pd", "Pd", "Pd", "Pd", "Pd", "Pd", "Pd", "Pd", "Pd", "Pd", "Pd", "Pd", "Pd", "Pd", "Pd", "Pd", "Pd", "Pd"], "positions_angstrom": [[-3.741, -7.936, 5.502], [-4.991, -5.77, 5.502], [-6.241, -3.605, 5.502], [-1.24, -7.936, 5.502], [-2.49, -5.77, 5.502], [-3.741, -3.605, 5.502], [-4.991, -1.439, 5.502], [1.26, -7.936, 5.502], [0.01, -5.77, 5.502], [-1.24, -3.605, 5.502], [-2.49, -1.439, 5.502], [-6.241, -7.936, 5.502], [-7.491, -5.77, 5.502], [0.01, -1.439, 5.502], [-4.991, -10.101, 5.502], [-4.991, -7.214, 5.5], [-6.241, -5.048, 5.5], [-7.491, -2.883, 5.5], [-2.49, -7.214, 5.5], [-3.741, -5.048, 5.5], [-4.991, -2.883, 5.5], [-3.74, -9.38, 5.5], [0.01, -7.214, 5.5], [-1.24, -5.048, 5.5], [-2.49, -2.883, 5.5], [-1.24, -9.38, 5.5], [1.26, -5.048, 5.5], [0.01, -2.883, 5.5], [-1.24, -0.718, 5.5], [-6.241, -9.38, 5.5], [-5.001, -7.218, 8.813], [-6.251, -5.053, 8.813], [-7.502, -2.887, 8.813], [-2.5, -7.218, 8.813], [-3.751, -5.053, 8.813], [-5.001, -2.887, 8.813], [-3.751, -9.384, 8.813], [0.0, -7.218, 8.813], [-1.25, -5.053, 8.813], [-2.5, -2.887, 8.813], [-1.25, -9.384, 8.813], [1.25, -5.053, 8.813], [0.0, -2.887, 8.813], [-1.25, -0.722, 8.813], [-6.251, -9.384, 8.813], [-3.751, -7.94, 8.813], [-5.001, -5.775, 8.813], [-6.251, -3.609, 8.813], [-1.25, -7.94, 8.813], [-2.5, -5.775, 8.813], [-3.751, -3.609, 8.813], [-5.001, -1.444, 8.813], [1.25, -7.94, 8.813], [0.0, -5.775, 8.813], [-1.25, -3.609, 8.813], [-2.5, -1.444, 8.813], [-6.251, -7.94, 8.813], [-7.502, -5.775, 8.813], [0.0, -1.444, 8.813], [-5.001, -10.106, 8.813], [-3.737, -7.892, 12.381], [-4.987, -5.726, 12.379], [-6.237, -3.561, 12.382], [-1.237, -7.892, 12.388], [-2.487, -5.726, 12.382], [-3.737, -3.561, 12.38], [-4.987, -1.396, 12.381], [1.264, -7.892, 12.394], [0.014, -5.726, 12.392], [-1.237, -3.561, 12.389], [-2.487, -1.395, 12.39], [-6.237, -7.892, 12.388], [-7.488, -5.726, 12.388], [0.014, -1.395, 12.392], [-4.987, -10.057, 12.386], [-4.988, -7.17, 12.379], [-6.238, -5.004, 12.381], [-7.488, -2.839, 12.387], [-2.487, -7.17, 12.38], [-3.737, -5.004, 12.375], [-4.988, -2.839, 12.376], [-3.737, -9.335, 12.379], [0.013, -7.17, 12.394], [-1.237, -5.004, 12.39], [-2.487, -2.839, 12.386], [-1.237, -9.335, 12.385], [1.264, -5.004, 12.39], [0.013, -2.839, 12.391], [-1.237, -0.673, 12.393], [-6.238, -9.335, 12.389], [-4.946, -7.098, 16.132], [-6.194, -4.934, 16.112], [-7.444, -2.769, 16.136], [-2.452, -7.098, 16.316], [-3.698, -4.932, 16.247], [-4.949, -2.766, 16.223], [-3.698, -9.263, 16.189], [0.058, -7.102, 16.377], [-1.2, -4.938, 16.349], [-2.454, -2.774, 16.355], [-1.204, -9.268, 16.372], [1.316, -4.932, 16.218], [0.068, -2.766, 16.258], [-1.183, -0.604, 16.338], [-6.19, -9.264, 16.184], [-3.7, -7.819, 16.167], [-4.948, -5.655, 16.11], [-6.198, -3.491, 16.098], [-1.196, -7.82, 16.348], [-2.444, -5.653, 16.259], [-3.696, -3.487, 16.228], [-4.95, -1.322, 16.219], [1.314, -7.822, 16.292], [0.062, -5.654, 16.334], [-1.191, -3.49, 16.348], [-2.444, -1.326, 16.38], [-6.195, -7.823, 16.113], [-7.444, -5.657, 16.132], [0.059, -1.326, 16.186], [-4.947, -9.988, 16.107], [-7.616, -14.402, 18.756], [-5.239, -12.897, 18.848], [-2.868, -11.384, 18.818], [-9.264, -12.002, 18.757], [-5.994, -16.785, 18.749], [-3.614, -15.275, 18.848], [-1.265, -13.74, 18.818], [-6.871, -10.515, 18.779], [-1.979, -17.67, 18.819], [-8.402, -18.27, 18.79], [-9.598, -13.958, 20.642], [-7.254, -12.445, 20.643], [-4.879, -10.927, 20.651], [-2.463, -9.426, 20.64], [-7.988, -16.334, 20.64], [-5.63, -14.844, 20.654], [-3.238, -13.316, 20.661], [-6.371, -18.715, 20.634], [-4.007, -17.222, 20.646], [-1.599, -15.713, 20.649], [-7.613, -14.397, 22.482], [-5.238, -12.881, 22.482], [-2.862, -11.365, 22.482], [-9.239, -12.015, 22.482], [-5.988, -16.779, 22.482], [-3.613, -15.263, 22.482], [-1.237, -13.748, 22.482], [-6.863, -10.499, 22.482], [-1.987, -17.645, 22.482], [-8.364, -18.295, 22.482], [-9.614, -13.964, 24.428], [-7.238, -12.448, 24.428], [-4.863, -10.932, 24.428], [-2.487, -9.416, 24.428], [-7.988, -16.346, 24.428], [-5.613, -14.83, 24.428], [-3.238, -13.314, 24.428], [-6.363, -18.728, 24.428], [-3.988, -17.212, 24.428], [-1.612, -15.696, 24.428]]}, "structure_relaxed_by_DFT": {"cell_angstrom": [[-8.752, -2.166, 0.0], [2.501, -8.662, 0.0], [0.0, 0.0, 29.928]], "elements": ["B", "B", "B", "B", "B", "B", "B", "B", "B", "B", "B", "B", "B", "B", "B", "N", "N", "N", "N", "N", "N", "N", "N", "N", "N", "N", "N", "N", "N", "N", "B", "B", "B", "B", "B", "B", "B", "B", "B", "B", "B", "B", "B", "B", "B", "N", "N", "N", "N", "N", "N", "N", "N", "N", "N", "N", "N", "N", "N", "N", "B", "B", "B", "B", "B", "B", "B", "B", "B", "B", "B", "B", "B", "B", "B", "N", "N", "N", "N", "N", "N", "N", "N", "N", "N", "N", "N", "N", "N", "N", "B", "B", "B", "B", "B", "B", "B", "B", "B", "B", "B", "B", "B", "B", "B", "N", "N", "N", "N", "N", "N", "N", "N", "N", "N", "N", "N", "N", "N", "N", "Pd", "Pd", "Pd", "Pd", "Pd", "Pd", "Pd", "Pd", "Pd", "Pd", "Pd", "Pd", "Pd", "Pd", "Pd", "Pd", "Pd", "Pd", "Pd", "Pd", "Pd", "Pd", "Pd", "Pd", "Pd", "Pd", "Pd", "Pd", "Pd", "Pd", "Pd", "Pd", "Pd", "Pd", "Pd", "Pd", "Pd", "Pd", "Pd", "Pd"], "positions_angstrom": [[-3.741, -7.936, 5.502], [-4.991, -5.77, 5.502], [-6.241, -3.605, 5.502], [-1.24, -7.936, 5.502], [-2.49, -5.77, 5.502], [-3.741, -3.605, 5.502], [-4.991, -1.439, 5.502], [1.26, -7.936, 5.502], [0.01, -5.77, 5.502], [-1.24, -3.605, 5.502], [-2.49, -1.439, 5.502], [-6.241, -7.936, 5.502], [-7.491, -5.77, 5.502], [0.01, -1.439, 5.502], [-4.991, -10.101, 5.502], [-4.991, -7.214, 5.5], [-6.241, -5.048, 5.5], [-7.491, -2.883, 5.5], [-2.49, -7.214, 5.5], [-3.741, -5.048, 5.5], [-4.991, -2.883, 5.5], [-3.74, -9.38, 5.5], [0.01, -7.214, 5.5], [-1.24, -5.048, 5.5], [-2.49, -2.883, 5.5], [-1.24, -9.38, 5.5], [1.26, -5.048, 5.5], [0.01, -2.883, 5.5], [-1.24, -0.718, 5.5], [-6.241, -9.38, 5.5], [-5.001, -7.218, 8.813], [-6.251, -5.053, 8.813], [-7.502, -2.887, 8.813], [-2.5, -7.218, 8.813], [-3.751, -5.053, 8.813], [-5.001, -2.887, 8.813], [-3.751, -9.384, 8.813], [0.0, -7.218, 8.813], [-1.25, -5.053, 8.813], [-2.5, -2.887, 8.813], [-1.25, -9.384, 8.813], [1.25, -5.053, 8.813], [0.0, -2.887, 8.813], [-1.25, -0.722, 8.813], [-6.251, -9.384, 8.813], [-3.751, -7.94, 8.813], [-5.001, -5.775, 8.813], [-6.251, -3.609, 8.813], [-1.25, -7.94, 8.813], [-2.5, -5.775, 8.813], [-3.751, -3.609, 8.813], [-5.001, -1.444, 8.813], [1.25, -7.94, 8.813], [0.0, -5.775, 8.813], [-1.25, -3.609, 8.813], [-2.5, -1.444, 8.813], [-6.251, -7.94, 8.813], [-7.502, -5.775, 8.813], [0.0, -1.444, 8.813], [-5.001, -10.106, 8.813], [-3.736, -7.894, 12.139], [-4.987, -5.729, 12.138], [-6.237, -3.563, 12.137], [-1.236, -7.894, 12.146], [-2.486, -5.729, 12.145], [-3.737, -3.563, 12.143], [-4.987, -1.398, 12.14], [1.265, -7.894, 12.144], [0.014, -5.729, 12.146], [-1.236, -3.563, 12.147], [-2.486, -1.398, 12.147], [-6.237, -7.894, 12.139], [-7.487, -5.729, 12.141], [0.014, -1.398, 12.143], [-4.987, -10.06, 12.138], [-4.987, -7.172, 12.138], [-6.237, -5.007, 12.138], [-7.487, -2.841, 12.139], [-2.486, -7.172, 12.144], [-3.736, -5.007, 12.142], [-4.987, -2.841, 12.139], [-3.736, -9.338, 12.138], [0.014, -7.172, 12.149], [-1.236, -5.007, 12.151], [-2.486, -2.841, 12.15], [-1.236, -9.338, 12.146], [1.264, -5.007, 12.143], [0.014, -2.841, 12.146], [-1.236, -0.676, 12.148], [-6.237, -9.338, 12.141], [-4.983, -7.147, 15.425], [-6.233, -4.981, 15.422], [-7.483, -2.815, 15.429], [-2.486, -7.146, 15.494], [-3.734, -4.98, 15.475], [-4.984, -2.815, 15.456], [-3.733, -9.312, 15.438], [0.019, -7.15, 15.526], [-1.235, -4.984, 15.532], [-2.488, -2.817, 15.526], [-1.238, -9.312, 15.512], [1.274, -4.979, 15.472], [0.024, -2.814, 15.493], [-1.228, -0.651, 15.51], [-6.231, -9.311, 15.446], [-3.734, -7.868, 15.428], [-4.984, -5.703, 15.417], [-6.234, -3.538, 15.41], [-1.233, -7.868, 15.502], [-2.483, -5.702, 15.476], [-3.733, -3.537, 15.456], [-4.985, -1.371, 15.44], [1.271, -7.869, 15.486], [0.021, -5.703, 15.522], [-1.231, -3.537, 15.533], [-2.483, -1.371, 15.525], [-6.233, -7.869, 15.412], [-7.483, -5.703, 15.427], [0.019, -1.372, 15.45], [-4.983, -10.034, 15.407], [-7.609, -14.399, 18.234], [-5.226, -12.881, 18.281], [-2.852, -11.369, 18.268], [-9.241, -12.008, 18.248], [-5.977, -16.785, 18.24], [-3.599, -15.261, 18.281], [-1.238, -13.747, 18.268], [-6.851, -10.504, 18.26], [-1.972, -17.647, 18.274], [-8.37, -18.289, 18.26], [-9.597, -13.962, 20.096], [-7.234, -12.451, 20.096], [-4.859, -10.927, 20.102], [-2.468, -9.42, 20.098], [-7.976, -16.34, 20.093], [-5.612, -14.833, 20.097], [-3.228, -13.312, 20.104], [-6.355, -18.724, 20.093], [-3.987, -17.21, 20.098], [-1.597, -15.7, 20.103], [-7.604, -14.396, 21.905], [-5.228, -12.88, 21.905], [-2.853, -11.364, 21.905], [-9.229, -12.014, 21.905], [-5.978, -16.778, 21.905], [-3.603, -15.262, 21.905], [-1.227, -13.746, 21.905], [-6.854, -10.498, 21.905], [-1.978, -17.644, 21.905], [-8.354, -18.294, 21.905], [-9.604, -13.963, 23.851], [-7.229, -12.447, 23.851], [-4.853, -10.931, 23.851], [-2.478, -9.415, 23.851], [-7.979, -16.345, 23.851], [-5.603, -14.829, 23.851], [-3.228, -13.313, 23.851], [-6.353, -18.727, 23.851], [-3.978, -17.211, 23.851], [-1.602, -15.695, 23.851]]}, "notes_on_the_results": {"known_limit": "The work to part is the strained film's, while the metal's surface energy is the unstrained one. The contact angle, the cap on the work of adhesion and any interface energy therefore mix the two, and may be biased where the strain changes the film's area by over 5%, as it does in this cell. The size of that bias wasn't calculated. ", "warnings": ["The ceramic itself would cleave for less than the work of adhesion, at 0.40 J/m²."]}, "run_times": ["search of a film's placings with PET-MAD (160 atoms): 110 s on 16 vCPUs (AMD EPYC).", "r²SCAN+rVV10 relaxation of a slab, 5 runs (40 to 160 atoms): 46 to 970 s each on 16 vCPUs (AMD EPYC, Intel Xeon).", "r²SCAN+rVV10 levels of a slab (160 atoms): 66 s on 16 vCPUs (AMD EPYC)."]}